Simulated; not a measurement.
{"material": "La₂Sn₅ on AlGaN₂(10-10)", "family": "contacts to nitride semiconductors", "design": {"semiconductor": "AlGaN2", "face": "(10-10)", "contact": "La2Sn5"}, "name": "La₂Sn₅ on AlGaN₂(10-10)", "semiconductor": "AlGaN2", "semiconductor_face": "(10-10)", "contact": "La2Sn5", "contact_structure": "relaxed from COD 1563209", "contact_space_group": "Cmmm", "spin": "none, so any magnetic order is left out", "terminating_element": null, "segregated_element": null, "method": "Periodic cells of alternating semiconductor and contact, each with two interfaces and its own orientation of the contact, which takes the strain. The learned potential PET-MAD chose each cell's endings and arrangement. Our DFT code then relaxed all but the semiconductor's middle in r²SCAN (PAW, 480 eV). A barrier joins r²SCAN's Fermi level to the bulk's HSE06 band edges through the electrostatic potential in that middle, with spin–orbit coupling in the valence edge. It is the named face's, and the interface energy is the mean of that face's and the opposite one's. The interface energy is against the bulk semiconductor and the strained contact, whose strain energy is the learned potential's, at the chemical potentials given, which are in the middle of any range that is left free, and against the pure element for any added atoms. That with no reservoir has each cell at the potentials that favour it least, of those that the two crystals allow with the difference between the two mixed elements held as given. A relaxation has settled once its forces are under 0.12 eV/Å and the next step promises under 0.03 eV, or once they are under 0.35 eV/Å and two steps have gained under 0.03 eV.", "check_against_measurements": {"summary": "This method failed its comparison with measurements on such contacts. Against published electron barriers of 13 contacts on GaN and AlN, it was 1.16 eV off (root mean square), though studies of n-type and p-type layers differ by more than that among themselves. Within one study, the difference between two contacts was 1.00 eV off, which is worse than the 0.42 eV of predicting none. AlGaN₂, BN, most compounds and interface energies are unchecked. That comparison came before the search was made to favour stoichiometric faces, and a rerun of most of its cases was still worse than predicting none. The calculated gaps of GaN and AlN are 3.15 and 5.61 eV, against a measured 3.43 (Liu et al., MRS Proceedings) and 6.02 (Physical Review B 82, 075208, 2010). So these values are this method's, and aren't known to be a real contact's.", "properties": {}}, "notes": ["with one cell, the barrier is that of the arrangement found, and another search could give a different one", "this face is nonpolar, but the ordered crystal's two sides differ, so the barrier is one side's, and is rough, as the potential's slope in the semiconductor's middle is followed in a straight line to the face", "every interface is clean and at 0 K; the search lets the outer 3 to 4 Å of each crystal mix, which for a reactive metal can take up most or all of the contact, as that may be only 11 Å thick", "the search is short and can miss the lowest arrangement, and the barriers have no image lowering or band bending", "the k-mesh is shifted to leave out the zone's centre, so states at a band's very edge aren't sampled; a negative barrier means that the Fermi level lies in the band, and its size is rough", "VASP supplied the band edges' small steps from the k-mesh to the true extrema, and the spin–orbit shift", "the two mixed elements' chemical potentials differ as the energies of formation of AlN and GaN do, or as nearly as the contact allows", "in choosing the cells, any more or less N than a stoichiometric face has was priced at whichever end of the semiconductor's range of chemical potentials favours it least", "AlGaN₂ is an ordered crystal, which stands for the alloy with equal parts"], "electron_barrier_eV": 2.01, "hole_barrier_eV": 2.17, "hse06_band_gap_eV": 4.18, "interface_energy_J_per_m2": 1.04, "interface_energy_with_no_reservoir_J_per_m2": 1.77, "values_are": "means over the cells", "cells_without_a_result": 0, "barrier_standard_error_eV": 0.27, "barrier_standard_error_is": "from the 0.27 eV by which such a contact's cells usually scatter", "chemical_potentials_against_the_elements_eV": {"Al": -2.6, "Ga": -0.65, "N": -0.65, "La": -1.29, "Sn": -0.51}, "cells": [{"contact_face": "(010)", "contact_strains_percent": [2.8, -5.0], "area_angstrom2": 64.1, "formula": "Al32Ga35La22N68Sn45", "electron_barrier_eV": 2.01, "hole_barrier_eV": 2.17, "interface_energy_J_per_m2": 1.04, "rough_electron_barrier_at_the_opposite_face_eV": 2.05, "k_mesh": [4, 4, 1], "largest_force_eV_per_angstrom": 0.035, "relaxation_settled": true, "thickest_mixed_layer_angstrom": 0.0, "contact_atoms": 67, "contact_atoms_over_3.6_angstrom_from_the_semiconductors": 55, "structure_from_the_learned_potential": {"lattice_angstrom": [[-6.291, 0.0, 0.0], [-3.145, -10.195, 0.0], [-1.165, 3.773, 53.294]], "species": ["Sn", "Sn", "Sn", "Sn", "Sn", "Sn", "Sn", "La", "Sn", "La", "La", "La", "Sn", "Ga", "N", "N", "Ga", "N", "N", "Ga", "Ga", "N", "N", "Al", "Al", "Al", "Al", "N", "N", "N", "Ga", "N", "Ga", "N", "N", "Ga", "Ga", "Al", "N", "Al", "N", "Al", "N", "Al", "N", "Ga", "N", "Ga", "N", "Ga", "N", "Ga", "N", "Al", "N", "Al", "N", "Al", "N", "Al", "N", "Ga", "N", "Ga", "N", "Ga", "N", "Ga", "N", "Al", "N", "Al", "N", "Al", "N", "Al", "N", "Ga", "N", "Ga", "N", "Ga", "N", "Ga", "N", "Al", "N", "Al", "N", "Al", "N", "Al", "N", "Ga", "N", "Ga", "N", "Ga", "N", "Ga", "N", "Al", "N", "Al", "N", "Al", "N", "Al", "N", "Ga", "N", "Ga", "N", "Ga", "N", "Ga", "N", "Al", "Al", "Al", "Al", "N", "N", "N", "N", "N", "N", "Ga", "N", "Ga", "N", "Ga", "Ga", "Al", "Al", "N", "Al", "N", "Al", "N", "N", "Ga", "Ga", "N", "N", "N", "Ga", "N", "La", "La", "La", "Sn", "Sn", "Sn", "Sn", "Sn", "Sn", "La", "La", "La", "Sn", "Sn", "Sn", "Sn", "Sn", "Sn", "Sn", "Sn", "Sn", "La", "La", "La", "Sn", "Sn", "Sn", "Sn", "Sn", "Sn", "La", "La", "La", "Sn", "Sn", "Sn", "Sn", "Sn", "Sn", "Sn", "Sn", "Sn", "La", "La", "La", "Sn", "Sn", "Sn", "Sn", "Sn", "Sn", "La", "La", "La"], "cartesian_positions_angstrom": [[-2.218, -6.724, -16.362], [-7.01, -4.182, -15.768], [-1.33, -0.854, -15.582], [-6.22, -8.512, -15.314], [-4.603, -1.012, -15.42], [-4.495, -5.434, -14.944], [-2.954, -3.002, -14.1], [-3.2, -8.518, -13.884], [-6.368, -6.999, -12.67], [-6.274, -3.699, -12.302], [-3.144, -0.189, -12.064], [-3.134, -5.334, -11.75], [-6.294, -0.536, -11.447], [-4.526, -7.839, -10.55], [-1.482, -4.329, -10.491], [-4.769, -4.342, -10.484], [-8.126, -7.865, -10.522], [-7.861, -9.743, -10.34], [-4.73, -9.727, -10.344], [-1.869, -2.452, -10.316], [-4.395, -2.459, -10.316], [-4.719, -6.978, -8.78], [-7.876, -6.977, -8.78], [-7.827, -5.057, -8.723], [-4.745, -5.059, -8.719], [-4.715, -0.005, -8.53], [-1.575, 0.003, -8.536], [-1.577, -1.879, -8.515], [-4.71, -1.886, -8.518], [-3.141, -4.542, -7.766], [-6.295, -7.624, -7.794], [-6.289, -4.542, -7.736], [-3.151, -7.617, -7.755], [-6.292, -9.581, -7.684], [-3.146, -9.583, -7.679], [-6.29, -2.589, -7.688], [-3.143, -2.587, -7.629], [-3.144, -5.094, -5.917], [-3.147, -6.982, -5.934], [-6.29, -5.098, -5.908], [-6.292, -6.991, -5.949], [-3.145, -10.182, -5.878], [-6.291, -1.885, -5.892], [-6.29, -10.17, -5.877], [-3.145, -1.874, -5.866], [-4.718, -7.645, -4.994], [-4.718, -9.611, -4.994], [-7.864, -7.645, -4.994], [-7.864, -9.611, -4.994], [-1.573, -2.548, -4.994], [-1.573, -4.514, -4.994], [-4.718, -2.548, -4.994], [-4.718, -4.514, -4.994], [-1.573, -5.086, -3.178], [-7.864, -6.978, -3.178], [-4.718, -5.086, -3.178], [-4.718, -6.978, -3.178], [-7.864, -10.184, -3.178], [-4.718, -1.881, -3.178], [-4.718, -10.184, -3.178], [-1.573, -1.881, -3.178], [-3.145, -7.645, -2.27], [-3.145, -9.611, -2.27], [-6.291, -7.645, -2.27], [-6.291, -9.611, -2.27], [-6.291, -2.548, -2.27], [-6.291, -4.514, -2.27], [-3.145, -2.548, -2.27], [-3.145, -4.514, -2.27], [-6.291, -5.086, -0.454], [-6.291, -6.978, -0.454], [-3.145, -5.086, -0.454], [-3.145, -6.978, -0.454], [-6.291, -10.184, -0.454], [-3.145, -1.881, -0.454], [-3.145, -10.184, -0.454], [-6.291, -1.881, -0.454], [-7.864, -7.645, 0.454], [-7.864, -9.611, 0.454], [-4.718, -7.645, 0.454], [-4.718, -9.611, 0.454], [-4.718, -2.548, 0.454], [-4.718, -4.514, 0.454], [-1.573, -2.548, 0.454], [-1.573, -4.514, 0.454], [-4.718, -5.086, 2.27], [-4.718, -6.978, 2.27], [-1.573, -5.086, 2.27], [-7.864, -6.978, 2.27], [-4.718, -10.184, 2.27], [-1.573, -1.881, 2.27], [-7.864, -10.184, 2.27], [-4.718, -1.881, 2.27], [-6.291, -7.645, 3.178], [-6.291, -9.611, 3.178], [-3.145, -7.645, 3.178], [-3.145, -9.611, 3.178], [-3.145, -2.548, 3.178], [-3.145, -4.514, 3.178], [-6.291, -2.548, 3.178], [-6.291, -4.514, 3.178], [-3.145, -5.086, 4.994], [-3.145, -6.978, 4.994], [-6.291, -5.086, 4.994], [-6.291, -6.978, 4.994], [-3.145, -10.184, 4.994], [-6.291, -1.881, 4.994], [-6.291, -10.184, 4.994], [-3.145, -1.881, 4.994], [-4.717, -7.643, 5.892], [-4.715, -9.606, 5.902], [-7.867, -7.644, 5.893], [-7.868, -9.605, 5.898], [-1.568, -2.542, 5.904], [-1.569, -4.507, 5.897], [-4.719, -2.548, 5.903], [-4.724, -4.512, 5.9], [-4.727, -0.0, 7.697], [-7.851, -5.07, 7.701], [-1.562, 0.01, 7.707], [-4.737, -5.07, 7.711], [-4.713, -1.891, 7.73], [-4.722, -6.971, 7.724], [-7.879, -6.97, 7.73], [-1.548, -1.88, 7.739], [-3.143, -4.502, 8.564], [-6.297, -9.61, 8.571], [-6.301, -7.654, 8.583], [-3.142, -9.606, 8.632], [-3.158, -7.657, 8.605], [-6.302, -4.509, 8.648], [-3.118, -2.535, 8.634], [-6.283, -2.541, 8.677], [-3.118, -5.048, 10.336], [-3.16, -0.025, 10.35], [-6.287, -6.986, 10.424], [-6.253, 0.024, 10.469], [-3.099, -1.887, 10.472], [-6.328, -5.086, 10.491], [-6.177, -1.851, 10.511], [-3.211, -6.973, 10.529], [-4.627, -2.644, 11.242], [-4.783, -7.831, 11.242], [-4.767, -9.706, 11.278], [-4.688, -4.543, 11.274], [-7.817, -9.52, 11.301], [-7.867, -7.577, 11.307], [-1.64, -4.618, 11.378], [-1.451, -2.427, 12.169], [-3.671, -5.636, 13.215], [-6.867, -9.482, 13.481], [-6.828, -6.114, 13.969], [-4.245, -2.464, 14.292], [-3.742, -9.244, 14.351], [-2.177, -4.08, 15.758], [-5.335, -7.56, 16.119], [-5.332, -0.678, 16.378], [-8.48, -7.468, 16.948], [-5.405, -4.185, 16.86], [-2.184, -0.804, 16.939], [-6.928, -5.814, 19.337], [-3.792, -2.519, 19.258], [-3.798, -9.205, 19.29], [-3.8, -5.814, 19.315], [-6.926, -2.512, 19.31], [-6.925, -9.241, 19.274], [-2.213, -4.161, 21.628], [-5.37, -0.744, 21.529], [-5.365, -7.542, 21.637], [-8.511, -7.55, 21.834], [-5.356, -4.128, 21.889], [-2.228, -0.778, 21.797], [-6.94, -9.285, 24.245], [-3.793, -5.868, 24.282], [-6.942, -2.431, 24.284], [-6.944, -5.851, 24.276], [-3.793, -2.416, 24.293], [-3.798, -9.27, 24.239], [-8.511, -7.581, 26.682], [-5.368, -4.152, 26.707], [-2.212, -0.726, 26.716], [-5.365, -7.538, 26.886], [-2.222, -4.153, 26.894], [-5.359, -0.764, 26.95], [-6.933, -9.23, 29.225], [-3.787, -5.886, 29.207], [-6.938, -2.454, 29.234], [-6.941, -5.869, 29.231], [-3.786, -2.451, 29.23], [-3.789, -9.237, 29.261], [-8.5, -7.546, 31.627], [-5.333, -4.165, 31.585], [-2.254, -0.734, 31.614], [-5.367, -7.581, 32.562], [-2.166, -4.208, 32.401], [-5.427, -0.685, 32.372], [-6.913, -5.846, 34.418], [-3.748, -2.427, 34.115], [-3.852, -9.309, 34.467], [-7.039, -9.193, 35.386], [-3.744, -5.876, 35.213], [-6.86, -2.491, 35.224]]}, "structure_relaxed_in_r2scan": {"lattice_angstrom": [[-6.291, 0.0, 0.0], [-3.145, -10.195, 0.0], [-0.952, 3.707, 53.461]], "species": ["Sn", "Sn", "Sn", "Sn", "Sn", "Sn", "Sn", "La", "Sn", "La", "La", "La", "Sn", "Ga", "N", "N", "Ga", "N", "N", "Ga", "Ga", "N", "N", "Al", "Al", "Al", "Al", "N", "N", "N", "Ga", "N", "Ga", "N", "N", "Ga", "Ga", "Al", "N", "Al", "N", "Al", "N", "Al", "N", "Ga", "N", "Ga", "N", "Ga", "N", "Ga", "N", "Al", "N", "Al", "N", "Al", "N", "Al", "N", "Ga", "N", "Ga", "N", "Ga", "N", "Ga", "N", "Al", "N", "Al", "N", "Al", "N", "Al", "N", "Ga", "N", "Ga", "N", "Ga", "N", "Ga", "N", "Al", "N", "Al", "N", "Al", "N", "Al", "N", "Ga", "N", "Ga", "N", "Ga", "N", "Ga", "N", "Al", "N", "Al", "N", "Al", "N", "Al", "N", "Ga", "N", "Ga", "N", "Ga", "N", "Ga", "N", "Al", "Al", "Al", "Al", "N", "N", "N", "N", "N", "N", "Ga", "N", "Ga", "N", "Ga", "Ga", "Al", "Al", "N", "Al", "N", "Al", "N", "N", "Ga", "Ga", "N", "N", "N", "Ga", "N", "La", "La", "La", "Sn", "Sn", "Sn", "Sn", "Sn", "Sn", "La", "La", "La", "Sn", "Sn", "Sn", "Sn", "Sn", "Sn", "Sn", "Sn", "Sn", "La", "La", "La", "Sn", "Sn", "Sn", "Sn", "Sn", "Sn", "La", "La", "La", "Sn", "Sn", "Sn", "Sn", "Sn", "Sn", "Sn", "Sn", "Sn", "La", "La", "La", "Sn", "Sn", "Sn", "Sn", "Sn", "Sn", "La", "La", "La"], "cartesian_positions_angstrom": [[-2.509, -6.772, -16.416], [-7.34, -4.35, -15.582], [-1.418, -0.674, -15.516], [-6.273, -8.369, -15.346], [-4.684, -0.738, -15.405], [-4.467, -4.945, -15.216], [-2.99, -2.741, -14.059], [-3.25, -8.353, -13.775], [-6.36, -6.97, -12.634], [-6.253, -3.688, -12.298], [-3.157, -0.083, -12.023], [-3.109, -5.286, -11.805], [-6.301, -0.52, -11.412], [-4.512, -7.813, -10.544], [-1.517, -4.321, -10.485], [-4.727, -4.346, -10.484], [-8.088, -7.836, -10.539], [-7.865, -9.708, -10.314], [-4.734, -9.69, -10.319], [-1.852, -2.425, -10.335], [-4.398, -2.441, -10.336], [-4.72, -6.97, -8.763], [-7.875, -6.967, -8.77], [-7.836, -5.048, -8.725], [-4.737, -5.054, -8.724], [-4.714, 0.003, -8.528], [-1.582, 0.013, -8.532], [-1.58, -1.869, -8.509], [-4.703, -1.878, -8.516], [-3.141, -4.533, -7.752], [-6.296, -7.62, -7.8], [-6.288, -4.532, -7.737], [-3.15, -7.617, -7.765], [-6.294, -9.571, -7.67], [-3.147, -9.578, -7.668], [-6.288, -2.579, -7.702], [-3.141, -2.58, -7.637], [-3.144, -5.093, -5.924], [-3.146, -6.984, -5.929], [-6.29, -5.094, -5.919], [-6.292, -6.987, -5.942], [-3.146, -10.183, -5.883], [-6.29, -1.887, -5.888], [-6.291, -10.17, -5.88], [-3.145, -1.873, -5.859], [-4.718, -7.645, -4.994], [-4.718, -9.611, -4.994], [-7.864, -7.645, -4.994], [-7.864, -9.611, -4.994], [-1.573, -2.548, -4.994], [-1.573, -4.514, -4.994], [-4.718, -2.548, -4.994], [-4.718, -4.514, -4.994], [-1.573, -5.086, -3.178], [-7.864, -6.978, -3.178], [-4.718, -5.086, -3.178], [-4.718, -6.978, -3.178], [-7.864, -10.184, -3.178], [-4.718, -1.881, -3.178], [-4.718, -10.184, -3.178], [-1.573, -1.881, -3.178], [-3.145, -7.645, -2.27], [-3.145, -9.611, -2.27], [-6.291, -7.645, -2.27], [-6.291, -9.611, -2.27], [-6.291, -2.548, -2.27], [-6.291, -4.514, -2.27], [-3.145, -2.548, -2.27], [-3.145, -4.514, -2.27], [-6.291, -5.086, -0.454], [-6.291, -6.978, -0.454], [-3.145, -5.086, -0.454], [-3.145, -6.978, -0.454], [-6.291, -10.184, -0.454], [-3.145, -1.881, -0.454], [-3.145, -10.184, -0.454], [-6.291, -1.881, -0.454], [-7.864, -7.645, 0.454], [-7.864, -9.611, 0.454], [-4.718, -7.645, 0.454], [-4.718, -9.611, 0.454], [-4.718, -2.548, 0.454], [-4.718, -4.514, 0.454], [-1.573, -2.548, 0.454], [-1.573, -4.514, 0.454], [-4.718, -5.086, 2.27], [-4.718, -6.978, 2.27], [-1.573, -5.086, 2.27], [-7.864, -6.978, 2.27], [-4.718, -10.184, 2.27], [-1.573, -1.881, 2.27], [-7.864, -10.184, 2.27], [-4.718, -1.881, 2.27], [-6.291, -7.645, 3.178], [-6.291, -9.611, 3.178], [-3.145, -7.645, 3.178], [-3.145, -9.611, 3.178], [-3.145, -2.548, 3.178], [-3.145, -4.514, 3.178], [-6.291, -2.548, 3.178], [-6.291, -4.514, 3.178], [-3.145, -5.086, 4.994], [-3.145, -6.978, 4.994], [-6.291, -5.086, 4.994], [-6.291, -6.978, 4.994], [-3.145, -10.184, 4.994], [-6.291, -1.881, 4.994], [-6.291, -10.184, 4.994], [-3.145, -1.881, 4.994], [-4.717, -7.645, 5.896], [-4.714, -9.606, 5.896], [-7.867, -7.646, 5.901], [-7.868, -9.605, 5.893], [-1.568, -2.544, 5.91], [-1.569, -4.507, 5.889], [-4.719, -2.548, 5.907], [-4.724, -4.511, 5.892], [-4.731, 0.002, 7.701], [-7.853, -5.074, 7.698], [-1.563, 0.009, 7.709], [-4.738, -5.072, 7.707], [-4.714, -1.89, 7.723], [-4.722, -6.973, 7.716], [-7.879, -6.975, 7.729], [-1.546, -1.88, 7.738], [-3.145, -4.498, 8.545], [-6.297, -9.609, 8.559], [-6.294, -7.656, 8.598], [-3.146, -9.603, 8.628], [-3.166, -7.656, 8.62], [-6.302, -4.507, 8.631], [-3.122, -2.539, 8.636], [-6.278, -2.546, 8.685], [-3.12, -5.041, 10.32], [-3.159, -0.022, 10.342], [-6.271, -6.986, 10.419], [-6.271, 0.032, 10.478], [-3.102, -1.887, 10.455], [-6.332, -5.087, 10.48], [-6.163, -1.845, 10.504], [-3.218, -6.963, 10.505], [-4.616, -2.635, 11.282], [-4.772, -7.81, 11.361], [-4.784, -9.715, 11.283], [-4.694, -4.535, 11.245], [-7.82, -9.516, 11.287], [-7.873, -7.582, 11.242], [-1.645, -4.592, 11.34], [-1.438, -2.433, 12.157], [-3.7, -5.595, 13.195], [-6.719, -9.408, 13.412], [-6.865, -6.104, 14.084], [-4.144, -2.399, 14.305], [-3.646, -9.035, 14.391], [-2.164, -4.099, 15.792], [-5.314, -7.478, 16.164], [-5.303, -0.598, 16.31], [-8.459, -7.414, 17.073], [-5.362, -4.121, 16.978], [-2.138, -0.794, 16.962], [-6.914, -5.76, 19.452], [-3.751, -2.445, 19.341], [-3.764, -9.238, 19.367], [-3.78, -5.755, 19.451], [-6.908, -2.413, 19.381], [-6.905, -9.262, 19.356], [-2.199, -4.132, 21.747], [-5.353, -0.706, 21.621], [-5.35, -7.49, 21.738], [-8.492, -7.533, 21.864], [-5.345, -4.061, 21.927], [-2.213, -0.734, 21.859], [-6.949, -9.256, 24.328], [-3.796, -5.858, 24.316], [-6.909, -2.354, 24.35], [-6.936, -5.832, 24.313], [-3.765, -2.381, 24.348], [-3.795, -9.219, 24.307], [-8.512, -7.524, 26.777], [-5.357, -4.132, 26.769], [-2.218, -0.693, 26.795], [-5.367, -7.513, 26.998], [-2.213, -4.106, 26.904], [-5.361, -0.731, 26.963], [-6.951, -9.21, 29.28], [-3.783, -5.829, 29.259], [-6.924, -2.403, 29.251], [-6.93, -5.851, 29.278], [-3.774, -2.439, 29.246], [-3.795, -9.214, 29.292], [-8.512, -7.524, 31.699], [-5.351, -4.111, 31.638], [-2.257, -0.736, 31.663], [-5.381, -7.593, 32.696], [-2.192, -4.186, 32.47], [-5.435, -0.633, 32.683], [-6.952, -5.808, 34.466], [-3.706, -2.424, 34.239], [-3.896, -9.284, 34.645], [-7.077, -9.144, 35.693], [-3.794, -5.862, 35.34], [-6.841, -2.488, 35.422]]}}], "notes_on_the_results": {"notes": ["the search could add or remove atoms at the chemical potentials given, as if from a reservoir, and the interface energy includes what that gained; had the two crystals been their only source, with pure elements left over or the alloy's proportions shifted, the same cells would give 1.77 J/m², or less if those elements reacted in turn"]}, "run_times": ["structure search with the learned potential PET-MAD (202 atoms): 766 s on 16 vCPUs (AMD EPYC).", "r²SCAN relaxation in our DFT code (202 atoms): 793 s on 16 vCPUs (Intel Xeon).", "r²SCAN single point in our DFT code (202 atoms): 758 s on 60 vCPUs (Intel Xeon)."]}